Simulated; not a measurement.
{"formula": "Ta3Be2", "space_group": "P4/mbm", "property": "relaxed structure and formation energy", "method": {"name": "r²SCAN", "program": "dft", "known_error": "On alloys and other crystals with few anions or none in our tests, it missed measured formation enthalpies by 0.05 eV per atom and volumes by 1.5% on average. Its competing phases and elements may have used one too. Put on one zero, their energies agreed within 0.13 meV per atom in nine of ten, but about one magnetic run in fifty ended in another state."}, "notes": ["A learned potential took the relaxation's first steps, and DFT finished it. No distortion of lower symmetry was looked for, except any that an order of spins or orbitals brings, so the crystal may be unstable against one.", "The values with spin–orbit coupling rest on a further run, with no atom moved. All the others leave it out.", "The hull is built from a list of measured and predicted phases of these elements, in the same method. Most of those were relaxed by a learned potential and then loosely by DFT, which in a few left the potential's cell as it was.", "In our tests the cohesive energies of 22 transition metals missed by 0.4 eV per atom on average, and a compound carries its elements' errors in proportion.", "The states at the Fermi level are averaged over about 0.1 eV.", "A label such as Ta1 counts that element's sites, in the structure's order.", "The formation energy is relative to bcc Ta and hcp Be.", "Our list of phases has no other structure of this formula, so none was compared."], "structure": {"cell": {"a": 6.494, "c": 3.337}, "sites": [["Ta", "2a", 0, 0, 0], ["Ta", "4h", 0.179, 0.679, 0.5], ["Be", "4g", 0.3859, 0.8859, 0]], "relaxed_in": "r²SCAN", "before_relaxation": {"source": "a calculated one from the Materials Project", "space_group": "P4/mbm", "cell": {"a": 6.511, "c": 3.329}, "sites": [["Ta", "2a", 0, 0, 0], ["Ta", "4h", 0.1789, 0.6789, 0.5], ["Be", "4g", 0.3866, 0.8866, 0]]}}, "values": {"formation_energy_eV_per_atom": -0.203, "energy_above_hull_meV_per_atom": 0, "cohesive_energy_eV_per_atom": 6.5, "band_gap_eV": 0.0, "states_at_fermi_level_per_eV_per_atom": 0.69, "unenhanced_sommerfeld_coefficient_mJ_per_K2_per_mol_of_atoms": 1.64, "density_g_per_cm3": 13.24, "volume_Å3_per_atom": 14.07, "magnetic_order": "none", "formation_energy_with_spin_orbit_eV_per_atom": -0.208, "band_gap_with_spin_orbit_eV": 0.0, "states_at_fermi_level_with_spin_orbit_per_eV_per_atom": 0.73, "dimensions_of_bonding": 3, "is_polar": false, "nearest_neighbours_Å": {"Be–Be": 2.1, "Ta–Be": 2.53}, "neighbours": {"Ta1": "4 Be at 2.61 Å and 10 Ta (8 at 2.91 and 2 at 3.34 Å)", "Ta2": "6 Be (2 at 2.53 and 4 at 2.57 Å) and 11 Ta (4 at 2.91 and 7 at 3.29 to 3.38 Å)", "Be": "1 Be at 2.10 Å and 8 Ta (2 at 2.53, 4 at 2.57 and 2 at 2.61 Å)"}, "lowest_mixture_of_other_formulas": [{"formula": "Ta2Be", "space_group": "I4/mcm", "share_of_atoms": 0.84, "formation_energy_eV_per_atom": -0.187, "structure_is_from": "the Materials Project"}, {"formula": "TaBe3", "space_group": "R-3m", "share_of_atoms": 0.16, "formation_energy_eV_per_atom": -0.264, "structure_is_from": "the Materials Project"}], "energy_above_that_mixture_meV_per_atom": -4}, "measured": ["Measured: band gap 0 eV (tetragonal, a metal, no gap).", "Measured: density 13.27 g/cm³ (X-ray density)."], "notes_on_the_results": {"notes": ["The relaxed crystal is itself among the listed phases, one from the Materials Project, and the Materials Project or the COD lists a sample in its space group.", "No lower state came from starting with parallel or opposed spins."]}, "run_times": {"relaxation_and_ground_state": ["r²SCAN single point, 9 runs: from 6 s (10 atoms, 216 k-points, light settings) to 19 s (20 atoms, 108 k-points, spin-polarised, light settings) on 4 vCPUs (AMD EPYC), summing to 98 s.", "r²SCAN single point, 2 runs (20 atoms, 108 k-points, spin-polarised, light settings): 7 to 9 s each on 16 vCPUs (AMD EPYC).", "r²SCAN relaxation (10 atoms, 252 k-points, 5 steps): 15 s on 4 vCPUs (AMD EPYC).", "r²SCAN single point with band energies (10 atoms, 300 k-points, bands at 168 k-points): 8 s on 16 vCPUs (AMD EPYC).", "r²SCAN single point with density of states (10 atoms, 225 k-points, 1,800-point k-mesh for the density of states): 6 s on 16 vCPUs (AMD EPYC).", "r²SCAN+SOC single point with density of states (10 atoms, 225 k-points, 1,800-point k-mesh for the density of states): 16 s on 16 vCPUs (AMD EPYC).", "Together these used 20 vCPU-minutes."]}}